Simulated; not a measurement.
{"formula": "Rb2(OH)Br", "space_group": "P2_1/m", "property": "point defect", "of": {"defect": "interstitial Rb"}, "method": {"name": "r²SCAN+rVV10 supercell at one k-point, searched from several starting structures in PBEsol, corrected for its size, and set against HSE06's band edges", "program": "VASP 6.6.1, with our DFT code for the band edges and the permittivity, and pydefect 0.10.1 for the correction"}, "notes": ["Charges from +1 to −1 were calculated, in a supercell of 50 atoms whose images lie 10.3 Å apart. There, at one mean-value k-point, away from Γ, VASP relaxed seven defect structures with PBEsol, and then, with r²SCAN+rVV10, the best at each charge that the defect held. A relaxation stops, often at its first step in the second functional, once it is predicted to gain under 4 meV more in the first or 8 meV in the second, and that gain is counted. One that runs out of steps may have up to 50 meV left. The size correction (after Kumagai and Oba) uses a static permittivity of 4.9 to 6.2 by axis.", "Only its likeliest places were calculated, so a lower one may have been missed. Only the nearest neighbours are listed, so longer bonds may be left out. HSE06 often makes so wide a gap too narrow, by a few tenths of an eV or, in the widest, by over 2 eV, so levels may lie further from one edge or both than is given, and one just inside the true gap may be missed. The edges' error also passes into the formation energies of charged states, and of those with a shallow or localised carrier.", "The remaining notes are on the crystal's structure and ground state.", "The gap in r²SCAN+rVV10 is typically 20 to 30% too narrow, by our tests."], "caution": "Some of these results are doubtful; see the notes after them.", "values": {"host_band_gap_eV": 5.05, "stable_charges": [1, 0], "transition_levels": [{"charges": "+1/0", "above_valence_band_eV": 4.87, "below_conduction_band_eV": 0.18, "kind": "shallow donor"}], "formation_energy_with_fermi_level_at_valence_band_top_eV": {"+1": -2.48, "0": 2.39}, "formation_energy_with_fermi_level_in_mid_gap_eV": 0.04, "growth_for_these_energies": {"favours_the_defect": "most", "chemical_potentials_from_elements_at_0_K_eV": {"Rb": 0.0}, "in_equilibrium_with": ["the phases into which the crystal would decompose, in its place", "elemental Rb"]}, "opposite_growth": {"chemical_potentials_from_elements_at_0_K_eV": {"Rb": -2.01}, "in_equilibrium_with": ["the phases into which the crystal would decompose, in its place", "O₂ gas at 1000 K and 1 bar", "solid RbOH from the Materials Project", "solid RbOH·H₂O from the Materials Project"], "adds_to_formation_energy_eV": 2.01}}, "structure": {"cell": {"a": 6.848, "b": 4.43, "c": 8.845, "beta": 108.38}, "sites": [["Rb", "2e", 0.207, 0.25, 0.3831], ["Rb", "2e", 0.2175, 0.25, 0.9643], ["O", "2e", 0.808, 0.25, 0.8291], ["H", "2e", 0.6595, 0.25, 0.7886], ["Br", "2e", 0.6764, 0.25, 0.3016]], "relaxed_in": "r²SCAN+rVV10", "starting_structure": "a calculated one from the Materials Project"}, "ground_state": {"method": "r²SCAN+rVV10", "program": "our DFT code", "energy_above_hull_meV_per_atom": 9, "magnetic_order": "none"}, "notes_on_the_results": {"notes": ["Aligned by the mean electrostatic potential, HSE06's valence-band top lies 0.76 eV below r²SCAN+rVV10's, and its conduction-band bottom 0.30 eV above r²SCAN+rVV10's, whose gap is 3.99 eV with the supercell's settings. Unless it is said below, a deep level stays put while those edges move, so its depth changes by that edge's shift.", "The level (+1/0) is shallow: no deeper state of its electron was found by a search that began in PBEsol, and a hydrogen-like model with a calculated band mass of 0.4 free-electron masses binds it by roughly 0.18 eV.", "At a charge of +1, it has 3 O at 2.67 to 2.89 Å, 1 Br at 3.10 Å and 2 Rb at 3.17 to 3.25 Å, and one Rb atom has moved 1.6 Å away from it.", "These energies put the crystal 9 meV per atom above its competing phases of other formulas, which is within the functional's error, so it is taken as level with them, which narrows the chemical potentials' range or fixes them.", "At a charge of −1 at least one starting structure didn't settle, or rearranged the whole cell, and is left out.", "With the Fermi level at the valence-band top, the formation energy is 8.44 eV at a charge of −1. By these runs that charge is never stable, and in a larger cell the defect may not keep it.", "Br₂, H₂ and O₂ are taken as no richer than at 1000 K and 1 bar, and all else is at 0 K. With the Fermi level less than 2.48 eV above the valence-band top its energy is below zero, so it would form until it had pushed the Fermi level back."], "on_the_method": {"known_error": "This sort of defect wasn't checked systematically, but donors' levels deeper than 0.1 eV were 0.4 eV from measured ones on average, and anion vacancies' 0.6 eV; formation energies were 0.5 eV off for Schottky and Frenkel pairs, nearly all in halides, and a like calculation of neutral oxygen vacancies was 0.8 eV off."}}, "run_times": {"this_property": ["Our DFT code, r²SCAN single point, 2 runs (10 atoms): 7 s (36 k-points) and 13 s (144 k-points) on 4 vCPUs (AMD EPYC).", "Our DFT code, r²SCAN single point with band energies (10 atoms, 36 k-points, bands at 96 k-points): 9 s on 16 vCPUs (AMD EPYC).", "Our DFT code, r²SCAN single point with band energies (10 atoms, 36 k-points, bands at 37 k-points): 7 s on 4 vCPUs (AMD EPYC).", "Our DFT code, HSE06 single point with band energies (10 atoms, 30 k-points, bands at 3 k-points): 73 s on 16 vCPUs (Intel Xeon).", "Our DFT code, r²SCAN single point with band energies (10 atoms, 80 k-points, bands at 4 k-points): 9 s on 4 vCPUs (Intel Xeon).", "Our DFT code, r²SCAN DFPT Γ-point phonons, permittivity and Born charges with their ground state (10 atoms, 36 k-points, further k-points of its own for the field's response): 23 s on 16 vCPUs (Intel Xeon).", "pydefect, finite-size charge corrections, 7 runs: 3 to 4 s each on 4 vCPUs (AMD EPYC), summing to 22 s.", "Its runs, timed or not, include those on the perfect crystal, and any on an element, but not those behind its hull of competing phases."]}}